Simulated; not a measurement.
{"material": "Er₃Si₅ on N-terminated diamond(111)", "family": "contacts to diamond", "design": {"semiconductor": "diamond", "face": "(111)", "contact": "Er3Si5", "termination": "N"}, "name": "Er₃Si₅ on N-terminated diamond(111)", "semiconductor": "diamond", "semiconductor_face": "(111)", "contact": "Er3Si5", "contact_structure": "AlB₂ type with ordered vacancies", "contact_space_group": "P-62m", "spin": "none, so any magnetic order is left out", "terminating_element": "N", "segregated_element": null, "method": "Periodic cells of alternating semiconductor and contact, each with two interfaces and its own orientation of the contact, which takes the strain. The learned potential PET-MAD chose each cell's endings and arrangement. Our DFT code then relaxed all but the semiconductor's middle in r²SCAN (PAW, 480 eV). A barrier joins r²SCAN's Fermi level to the bulk's HSE06 band edges through the electrostatic potential in that middle, with spin–orbit coupling in the valence edge. It and the interface energy are means of the cell's two interfaces. The interface energy is against the bulk semiconductor and the strained contact, whose strain energy is the learned potential's, at the chemical potentials given, which are in the middle of any range that is left free, and against the pure element for any added atoms. That with no reservoir has each cell at the potentials that favour it least, of those that the two crystals allow. A relaxation has settled once its forces are under 0.12 eV/Å and the next step promises under 0.03 eV, or once they are under 0.35 eV/Å and two steps have gained under 0.03 eV.", "check_against_measurements": {"summary": "This method failed its comparison with measurements on such contacts. Against published hole barriers of 38 contacts on bare or terminated diamond, it was 0.62 eV off (root mean square), and 0.31 eV too high on average. The difference between two contacts or terminations was 0.66 eV off, which ties with the 0.67 eV of predicting none. Compounds and interface energies are unchecked. That comparison came before terminated faces were made to keep their order, and a rerun of most of those cases was no better. The calculated gap is 5.30 eV, against a measured 5.47 (as quoted by Baumann and Nemanich, Journal of Applied Physics 83, 2072, 1998). So these values are this method's, and aren't known to be a real contact's.", "properties": {}}, "known_limit": "Where our DFT code holds a lanthanide's 4f shell in the core, it uses pslibrary's PAW files with an added f projector. That projector was set by agreement with VASP, so a repeat in VASP isn't wholly independent.", "notes": ["with one cell, the barrier is that of the arrangement found, and another search could give a different one", "the 4f electrons of Er are held in the core, as for a trivalent atom", "every interface is clean and at 0 K; the search lets the outer 3 to 4 Å of each crystal mix, which for a reactive metal can take up most or all of the contact, as that may be only 11 Å thick", "the search is short and can miss the lowest arrangement, and the barriers have no image lowering or band bending", "the k-mesh is shifted to leave out the zone's centre, so states at a band's very edge aren't sampled; a negative barrier means that the Fermi level lies in the band, and its size is rough", "VASP supplied the band edges' small steps from the k-mesh to the true extrema, and the spin–orbit shift", "the learned potential was given Y in place of Er", "each face has one terminating atom for each of its outer atoms, and the search favoured arrangements that keep that layer on it under the contact"], "caution": "Some of these results are doubtful; see the notes after them.", "electron_barrier_eV": 2.36, "hole_barrier_eV": 2.93, "hse06_band_gap_eV": 5.3, "interface_energy_J_per_m2": 2.78, "interface_energy_with_no_reservoir_J_per_m2": 3.36, "values_are": "means over the cells", "cells_without_a_result": 0, "barrier_standard_error_eV": 0.91, "barrier_standard_error_is": "from the difference between a cell's two interfaces", "chemical_potentials_against_the_elements_eV": {"C": 0.0, "Er": -0.93, "Si": -0.56}, "cells": [{"contact_face": "(0001)", "contact_strains_percent": [2.1, 2.1], "area_angstrom2": 38.4, "formula": "C133Er12N14Si15", "electron_barrier_eV": 2.36, "hole_barrier_eV": 2.93, "interface_energy_J_per_m2": 2.78, "rough_electron_barriers_at_the_semiconductors_upper_and_lower_faces_from_the_field_in_its_middle_eV": [1.45, 3.28], "k_mesh": [6, 6, 1], "largest_force_eV_per_angstrom": 0.268, "relaxation_settled": false, "thickest_mixed_layer_angstrom": 0.0, "contact_atoms": 27, "contact_atoms_over_3.6_angstrom_from_the_semiconductors": 21, "structure_from_the_learned_potential": {"lattice_angstrom": [[-1.259, 6.541, 0.0], [-5.035, -4.361, 0.0], [1.209, -0.568, 36.932]], "species": ["Si", "Si", "Si", "Si", "Si", "Er", "Er", "Er", "N", "N", "N", "N", "N", "N", "N", "C", "C", "C", "C", "C", "C", "C", "C", "C", "C", "C", "C", "C", "C", "C", "C", "C", "C", "C", "C", "C", "C", "C", "C", "C", "C", "C", "C", "C", "C", "C", "C", "C", "C", "C", "C", "C", "C", "C", "C", "C", "C", "C", "C", "C", "C", "C", "C", "C", "C", "C", "C", "C", "C", "C", "C", "C", "C", "C", "C", "C", "C", "C", "C", "C", "C", "C", "C", "C", "C", "C", "C", "C", "C", "C", "C", "C", "C", "C", "C", "C", "C", "C", "C", "C", "C", "C", "C", "C", "C", "C", "C", "C", "C", "C", "C", "C", "C", "C", "C", "C", "C", "C", "C", "C", "C", "C", "C", "C", "C", "C", "C", "C", "C", "C", "C", "C", "C", "C", "C", "C", "C", "C", "C", "C", "C", "C", "C", "C", "C", "C", "C", "C", "N", "N", "N", "N", "N", "N", "N", "Er", "Er", "Er", "Si", "Si", "Si", "Si", "Si", "Er", "Er", "Er", "Si", "Si", "Si", "Si", "Si", "Er", "Er", "Er"], "cartesian_positions_angstrom": [[-3.734, 2.107, -15.792], [-1.213, -0.807, -15.647], [-3.576, -0.309, -15.613], [-1.732, 3.438, -15.582], [-4.628, -3.365, -15.569], [-5.377, 0.927, -13.473], [-1.897, 1.206, -13.414], [-3.891, 4.184, -13.358], [-3.798, 2.315, -12.185], [-2.188, 4.779, -11.985], [-1.666, 6.146, -11.965], [-2.952, -0.143, -11.95], [-4.423, -1.852, -11.887], [-0.753, 2.217, -11.885], [-4.363, -0.391, -11.87], [-3.782, 2.224, -10.694], [-2.439, 4.411, -10.583], [-1.318, 6.475, -10.567], [-2.566, -0.007, -10.517], [-1.189, 2.192, -10.504], [-3.859, -2.161, -10.483], [-4.937, -0.038, -10.432], [-5.069, 2.904, -10.127], [-2.498, 2.928, -10.133], [-2.525, -1.452, -10.031], [-1.269, 0.709, -10.019], [-3.757, 0.757, -9.987], [-1.218, 5.075, -9.979], [-5.037, -1.451, -9.86], [-5.041, 2.9, -8.508], [-2.51, 2.914, -8.515], [-1.27, 0.716, -8.471], [-2.521, -1.468, -8.475], [-3.769, 0.749, -8.463], [-1.233, 5.08, -8.454], [-5.037, -1.454, -8.396], [-3.773, 3.621, -7.987], [-2.518, 1.463, -7.965], [-1.254, -0.739, -7.964], [-5.034, -2.923, -7.954], [-5.026, 1.462, -7.95], [-1.265, 3.636, -7.936], [-3.768, -0.72, -7.939], [-3.781, 3.631, -6.425], [-2.508, 1.467, -6.417], [-5.038, -2.919, -6.417], [-1.262, -0.728, -6.418], [-1.267, 3.642, -6.408], [-5.033, 1.463, -6.407], [-3.763, -0.723, -6.412], [-3.779, -2.183, -5.908], [-1.254, 2.188, -5.898], [-3.771, 2.184, -5.907], [-5.03, 0.002, -5.904], [-2.514, 0.008, -5.899], [-2.524, 4.361, -5.903], [-6.296, 2.179, -5.895], [-3.774, 2.181, -4.367], [-3.774, -2.18, -4.366], [-5.036, -0.0, -4.364], [-1.259, 2.179, -4.361], [-2.51, 0.002, -4.362], [-0.001, -0.005, -4.358], [-2.521, 4.358, -4.365], [-5.034, -1.455, -3.851], [-1.261, 5.084, -3.851], [-3.773, 0.725, -3.855], [-5.035, 2.907, -3.853], [-1.255, 0.728, -3.848], [-2.517, 2.907, -3.852], [-2.515, -1.454, -3.854], [-5.036, -1.454, -2.313], [-1.259, 5.088, -2.313], [-3.777, 0.727, -2.313], [-5.036, 2.907, -2.313], [-1.259, 0.727, -2.313], [-2.518, 2.907, -2.313], [-2.518, -1.454, -2.313], [-3.777, -0.727, -1.799], [-5.036, 1.454, -1.799], [-2.518, 1.454, -1.799], [-3.777, 3.634, -1.799], [-5.036, -2.907, -1.799], [-1.259, 3.634, -1.799], [-1.259, -0.727, -1.799], [-3.777, -0.727, -0.257], [-5.036, 1.454, -0.257], [-2.518, 1.454, -0.257], [-3.777, 3.634, -0.257], [-5.036, -2.907, -0.257], [-1.259, 3.634, -0.257], [-1.259, -0.727, -0.257], [-2.518, 0.0, 0.257], [-3.777, 2.18, 0.257], [-1.259, 2.18, 0.257], [-2.518, 4.361, 0.257], [-3.777, -2.18, 0.257], [-5.036, 0.0, 0.257], [-1.259, 6.541, 0.257], [-2.518, 0.0, 1.799], [-3.777, 2.18, 1.799], [-1.259, 2.18, 1.799], [-2.518, 4.361, 1.799], [-3.777, -2.18, 1.799], [-5.036, 0.0, 1.799], [-1.259, 6.541, 1.799], [-1.259, 0.727, 2.313], [-2.518, 2.907, 2.313], [-5.036, -1.454, 2.313], [-1.259, 5.088, 2.313], [-2.518, -1.454, 2.313], [-3.777, 0.727, 2.313], [-5.036, 2.907, 2.313], [-1.251, 0.727, 3.854], [-2.514, 2.905, 3.851], [-5.03, -1.453, 3.853], [-1.257, 5.085, 3.853], [-2.511, -1.455, 3.854], [-3.774, 0.73, 3.852], [-5.029, 2.911, 3.854], [-3.769, 3.633, 4.364], [-1.257, 3.629, 4.36], [-5.031, -2.905, 4.37], [-1.254, -0.727, 4.365], [-3.768, -0.724, 4.356], [-5.033, 1.455, 4.358], [-2.512, 1.452, 4.361], [-1.252, 3.636, 5.903], [-5.025, -2.908, 5.913], [-1.258, -0.724, 5.909], [-3.772, 3.627, 5.909], [-5.028, 1.456, 5.903], [-3.775, -0.724, 5.904], [-2.507, 1.45, 5.91], [-2.512, 4.36, 6.411], [-3.77, -2.178, 6.417], [-5.033, 0.003, 6.414], [-1.253, 6.539, 6.415], [-2.516, -0.001, 6.426], [-1.25, 2.183, 6.422], [-3.768, 2.173, 6.425], [-2.516, 4.365, 7.916], [-5.034, -0.001, 7.921], [0.005, 0.003, 7.924], [-3.773, -2.172, 7.926], [-2.513, -0.0, 7.95], [-1.256, 2.186, 7.945], [-3.774, 2.184, 7.947], [-1.258, 5.086, 8.457], [-5.04, 2.918, 8.472], [-2.514, -1.462, 8.478], [-3.78, 0.716, 8.481], [-5.03, -1.451, 8.472], [-1.247, 0.73, 8.48], [-2.523, 2.919, 8.485], [-2.987, 3.855, 11.036], [-0.288, 0.79, 11.049], [-4.306, -0.021, 11.058], [-2.172, -0.27, 12.967], [-4.272, 2.145, 12.966], [-1.129, 2.748, 12.971], [-1.27, 5.172, 12.986], [-3.778, -2.092, 13.003], [-4.291, 0.011, 15.031], [-2.967, 3.834, 15.031], [-0.312, 0.774, 15.032], [-1.267, 5.171, 17.123], [-3.781, -2.096, 17.158], [-1.104, 2.764, 17.105], [-2.167, -0.305, 17.107], [-4.297, 2.153, 17.107], [-4.239, 0.078, 19.186], [-2.93, 3.745, 19.19], [-0.402, 0.788, 19.194]]}, "structure_relaxed_in_r2scan": {"lattice_angstrom": [[-1.259, 6.541, 0.0], [-5.035, -4.361, 0.0], [1.146, -0.682, 36.3]], "species": ["Si", "Si", "Si", "Si", "Si", "Er", "Er", "Er", "N", "N", "N", "N", "N", "N", "N", "C", "C", "C", "C", "C", "C", "C", "C", "C", "C", "C", "C", "C", "C", "C", "C", "C", "C", "C", "C", "C", "C", "C", "C", "C", "C", "C", "C", "C", "C", "C", "C", "C", "C", "C", "C", "C", "C", "C", "C", "C", "C", "C", "C", "C", "C", "C", "C", "C", "C", "C", "C", "C", "C", "C", "C", "C", "C", "C", "C", "C", "C", "C", "C", "C", "C", "C", "C", "C", "C", "C", "C", "C", "C", "C", "C", "C", "C", "C", "C", "C", "C", "C", "C", "C", "C", "C", "C", "C", "C", "C", "C", "C", "C", "C", "C", "C", "C", "C", "C", "C", "C", "C", "C", "C", "C", "C", "C", "C", "C", "C", "C", "C", "C", "C", "C", "C", "C", "C", "C", "C", "C", "C", "C", "C", "C", "C", "C", "C", "C", "C", "C", "C", "N", "N", "N", "N", "N", "N", "N", "Er", "Er", "Er", "Si", "Si", "Si", "Si", "Si", "Er", "Er", "Er", "Si", "Si", "Si", "Si", "Si", "Er", "Er", "Er"], "cartesian_positions_angstrom": [[-3.787, 2.16, -15.787], [-1.268, -0.781, -15.59], [-3.592, -0.225, -15.59], [-1.826, 3.47, -15.593], [-4.672, -3.375, -15.532], [-5.436, 0.932, -13.465], [-1.951, 1.234, -13.347], [-3.897, 4.224, -13.33], [-3.792, 2.32, -12.192], [-2.214, 4.775, -11.995], [-1.675, 6.157, -11.975], [-2.962, -0.139, -11.952], [-4.43, -1.855, -11.91], [-0.746, 2.215, -11.891], [-4.378, -0.37, -11.894], [-3.785, 2.22, -10.709], [-2.451, 4.402, -10.589], [-1.326, 6.48, -10.577], [-2.57, -0.018, -10.526], [-1.193, 2.191, -10.514], [-3.859, -2.161, -10.5], [-4.943, -0.032, -10.454], [-5.07, 2.899, -10.139], [-2.501, 2.925, -10.137], [-2.524, -1.46, -10.042], [-1.282, 0.71, -10.031], [-3.762, 0.757, -9.993], [-1.226, 5.073, -10.0], [-5.034, -1.448, -9.875], [-5.049, 2.898, -8.522], [-2.52, 2.917, -8.522], [-1.272, 0.72, -8.484], [-2.52, -1.468, -8.49], [-3.771, 0.75, -8.466], [-1.244, 5.082, -8.469], [-5.037, -1.452, -8.41], [-3.785, 3.625, -7.996], [-2.516, 1.465, -7.975], [-1.26, -0.734, -7.974], [-5.039, -2.918, -7.959], [-5.034, 1.461, -7.964], [-1.266, 3.634, -7.95], [-3.768, -0.723, -7.947], [-3.777, 3.629, -6.435], [-2.516, 1.461, -6.429], [-5.036, -2.92, -6.419], [-1.26, -0.731, -6.428], [-1.269, 3.634, -6.417], [-5.033, 1.456, -6.422], [-3.768, -0.723, -6.417], [-3.775, -2.185, -5.915], [-1.26, 2.179, -5.909], [-3.775, 2.182, -5.911], [-5.036, -0.001, -5.91], [-2.513, 0.004, -5.908], [-2.522, 4.36, -5.908], [-6.294, 2.173, -5.907], [-3.777, 2.181, -4.368], [-3.776, -2.182, -4.371], [-5.035, 0.0, -4.369], [-1.257, 2.179, -4.368], [-2.516, 0.001, -4.366], [0.0, -0.004, -4.367], [-2.522, 4.359, -4.366], [-5.034, -1.454, -3.856], [-1.259, 5.085, -3.854], [-3.776, 0.727, -3.854], [-5.035, 2.907, -3.854], [-1.257, 0.726, -3.853], [-2.517, 2.905, -3.854], [-2.519, -1.454, -3.854], [-5.036, -1.454, -2.313], [-1.259, 5.088, -2.313], [-3.777, 0.727, -2.313], [-5.036, 2.907, -2.313], [-1.259, 0.727, -2.313], [-2.518, 2.907, -2.313], [-2.518, -1.454, -2.313], [-3.777, -0.727, -1.799], [-5.036, 1.454, -1.799], [-2.518, 1.454, -1.799], [-3.777, 3.634, -1.799], [-5.036, -2.907, -1.799], [-1.259, 3.634, -1.799], [-1.259, -0.727, -1.799], [-3.777, -0.727, -0.257], [-5.036, 1.454, -0.257], [-2.518, 1.454, -0.257], [-3.777, 3.634, -0.257], [-5.036, -2.907, -0.257], [-1.259, 3.634, -0.257], [-1.259, -0.727, -0.257], [-2.518, 0.0, 0.257], [-3.777, 2.18, 0.257], [-1.259, 2.18, 0.257], [-2.518, 4.361, 0.257], [-3.777, -2.18, 0.257], [-5.036, 0.0, 0.257], [-1.259, 6.541, 0.257], [-2.518, 0.0, 1.799], [-3.777, 2.18, 1.799], [-1.259, 2.18, 1.799], [-2.518, 4.361, 1.799], [-3.777, -2.18, 1.799], [-5.036, 0.0, 1.799], [-1.259, 6.541, 1.799], [-1.259, 0.727, 2.313], [-2.518, 2.907, 2.313], [-5.036, -1.454, 2.313], [-1.259, 5.088, 2.313], [-2.518, -1.454, 2.313], [-3.777, 0.727, 2.313], [-5.036, 2.907, 2.313], [-1.261, 0.729, 3.853], [-2.514, 2.91, 3.857], [-5.035, -1.454, 3.856], [-1.254, 5.09, 3.859], [-2.51, -1.457, 3.845], [-3.771, 0.726, 3.854], [-5.034, 2.905, 3.861], [-3.77, 3.633, 4.377], [-1.258, 3.64, 4.384], [-5.04, -2.912, 4.376], [-1.257, -0.724, 4.368], [-3.762, -0.736, 4.351], [-5.031, 1.453, 4.384], [-2.516, 1.459, 4.378], [-1.247, 3.651, 5.932], [-5.044, -2.913, 5.922], [-1.26, -0.723, 5.911], [-3.769, 3.632, 5.93], [-5.035, 1.44, 5.938], [-3.765, -0.734, 5.87], [-2.517, 1.464, 5.924], [-2.512, 4.391, 6.453], [-3.782, -2.194, 6.409], [-4.988, -0.025, 6.431], [-1.273, 6.523, 6.447], [-2.517, 0.004, 6.42], [-1.265, 2.208, 6.438], [-3.781, 2.178, 6.446], [-2.58, 4.489, 8.009], [-4.82, -0.124, 7.887], [-0.112, -0.015, 8.0], [-3.82, -2.209, 7.932], [-2.548, 0.042, 7.956], [-1.274, 2.252, 7.969], [-3.798, 2.171, 7.988], [-1.681, 5.336, 8.716], [-5.045, 2.886, 8.503], [-2.628, -1.473, 8.475], [-3.747, 0.69, 8.46], [-5.001, -1.448, 8.455], [-1.27, 0.847, 8.466], [-2.532, 2.944, 8.506], [-3.081, 3.911, 10.748], [-0.364, 0.584, 10.747], [-4.51, -0.146, 10.701], [-2.3, -0.322, 12.593], [-4.363, 2.051, 12.562], [-1.297, 2.6, 12.566], [-1.371, 5.052, 12.651], [-3.913, -2.17, 12.62], [-4.414, -0.074, 14.578], [-3.099, 3.745, 14.569], [-0.399, 0.688, 14.603], [-1.394, 5.091, 16.658], [-3.901, -2.169, 16.702], [-1.223, 2.673, 16.604], [-2.28, -0.362, 16.605], [-4.468, 2.084, 16.629], [-4.357, 0.017, 18.647], [-3.026, 3.654, 18.654], [-0.516, 0.7, 18.625]]}}], "notes_on_the_results": {"notes": ["the relaxation of cell 1 stopped before it had settled, so those values aren't a fully relaxed interface's", "the search could add or remove atoms at the chemical potentials given, as if from a reservoir, and the interface energy includes what that gained; had the two crystals been their only source, with pure elements left over, the same cells would give 3.36 J/m², or less if those elements reacted in turn"]}, "run_times": ["structure search with the learned potential PET-MAD (174 atoms): 1,469 s on 16 vCPUs (AMD EPYC).", "r²SCAN relaxation in our DFT code (174 atoms): 425 s on 16 vCPUs (AMD EPYC).", "r²SCAN single point in our DFT code (174 atoms): 967 s on 16 vCPUs (Intel Xeon)."]}